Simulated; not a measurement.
{"formula": "C20H28N2O10", "space_group": "P-1", "property": "effective masses", "method": {"name": "r²SCAN+rVV10 without spin–orbit coupling or phonons, as the bare bands' conductivity masses, averaged over each edge's carriers at 300 K", "program": "The DFT code and BoltzTraP2 26.3.1"}, "notes": ["A carrier's mass is the harmonic mean over directions.", "The distance to the next band is the least at one k-point, among the states within 0.1 eV of the edge.", "A density-of-states mass gives the effective density of states at 300 K, and can lie under the conductivity mass where a band isn't parabolic.", "Values are capped at 50 mₑ. A heavier mass is only rough, and the interpolation's noise can make it far too light.", "Coordinates of k are in the reciprocal axes of the conventional cell.", "The remaining notes are on the crystal's structure and ground state.", "In a crystal of molecules, the gap in r²SCAN+rVV10 was typically 35 to 45% narrower than by G₀W₀ in our tests."], "values": {"electron_mass_mₑ": 7.9, "electron_masses_by_direction_mₑ": {"at 15° from a": 4.3, "at 7° from [110]": 7.5, "at 2° from the normal to the ab plane": "over 50"}, "electron_density_of_states_mass_mₑ": 8.0, "effective_density_of_conduction_states_at_300_K_per_cm3": 5.7e+20, "conduction_bottom_at": "zone-boundary point k = (0.5, −0.5, 0)", "distance_to_the_next_conduction_band_eV": 0.02, "hole_mass_mₑ": 14, "hole_masses_by_direction_mₑ": {"at 8° from a": 6.4, "at 20° from b": 23, "at 10° from the normal to the ab plane": 44}, "hole_density_of_states_mass_mₑ": 8.8, "effective_density_of_valence_states_at_300_K_per_cm3": 6.6e+20, "valence_top_at": "zone-boundary point k = (0, 0.5, 0)", "distance_to_the_next_valence_band_eV": 0.01}, "structure": {"cell": {"a": 5.193, "b": 9.463, "c": 11.692, "alpha": 115.98, "beta": 93.26, "gamma": 99.71}, "sites": [["C", "2i", 0.0537, 0.1247, 0.2887], ["C", "2i", 0.0537, 0.9918, 0.5582], ["C", "2i", 0.0672, 0.7939, 0.0094], ["C", "2i", 0.0826, 0.7357, 0.107], ["C", "2i", 0.0975, 0.6029, 0.2782], ["C", "2i", 0.1352, 0.4337, 0.8052], ["C", "2i", 0.1403, 0.3671, 0.8893], ["C", "2i", 0.143, 0.1212, 0.4118], ["C", "2i", 0.3129, 0.7742, 0.1925], ["C", "2i", 0.3193, 0.709, 0.2776], ["H", "2i", 0.063, 0.5173, 0.6349], ["H", "2i", 0.1034, 0.1099, 0.6427], ["H", "2i", 0.1772, 0.2456, 0.4885], ["H", "2i", 0.1869, 0.1874, 0.159], ["H", "2i", 0.2373, 0.9482, 0.542], ["H", "2i", 0.2756, 0.8816, 0.9046], ["H", "2i", 0.3087, 0.5146, 0.8042], ["H", "2i", 0.3175, 0.3966, 0.9559], ["H", "2i", 0.3358, 0.0883, 0.4049], ["H", "2i", 0.3088, 0.5768, 0.5151], ["H", "2i", 0.464, 0.6679, 0.6553], ["H", "2i", 0.4677, 0.831, 1.003], ["H", "2i", 0.4866, 0.8586, 0.1956], ["H", "2i", 0.4957, 0.7383, 0.3446], ["O", "2i", 0.1158, 0.5393, 0.3602], ["O", "2i", 0.1549, 0.2072, 0.0407], ["O", "2i", 0.1756, 0.9199, 0.7637], ["O", "2i", 0.2497, 0.1824, 0.2428], ["O", "2i", 0.3284, 0.5741, 0.5973], ["N", "2i", 0.2898, 0.8445, 0.9742]], "relaxed_in": "r²SCAN+rVV10", "starting_structure": "a measured one from the Crystallography Open Database"}, "ground_state": {"method": "r²SCAN+rVV10", "program": "dft", "energy_above_hull_meV_per_atom": 122, "magnetic_order": "none"}, "notes_on_the_results": {"notes": ["Electrons, whose edge lies at the zone-boundary point k = (0.5, −0.5, 0): 4.29 mₑ at 15° from a, 7.51 at 7° from [110] and 88 at 2° from the normal to the ab plane, with a harmonic mean of 7.95. Their density-of-states mass, with all bands and valleys, is 8.01 mₑ. At the edge's own wavevector, the next band lies 0.18 eV higher. Among the states within 0.1 eV of the edge, that vertical distance falls to about 0.02 eV.", "The remaining notes are on the crystal's structure and ground state.", "Its volume ends 7% smaller and its cell's b ends 6% shorter than in the measured structure from which it began. The calculation leaves out thermal and zero-point expansion."], "on_the_method": {"known_error": "We have no test on crystals of molecules or on bands as narrow as its electrons' and holes', whose masses depend strongly on the functional, and whose real carriers often hop as small polarons."}}, "run_times": {"this_property": ["r²SCAN+rVV10 single point with band energies, 5 runs (60 atoms, 24 k-points): from 9 s (bands at 1 k-point) to 53 s (bands at 320 k-points) on 16 vCPUs (AMD EPYC), summing to 2.6 min.", "BoltzTraP2, band interpolation and Boltzmann transport (60 atoms, 5 bands, 327 irreducible k-points): 3 s on 4 vCPUs (AMD EPYC).", "Together these used 42 vCPU-minutes."]}}